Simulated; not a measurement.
{"reaction": "[Sn(OH)₆]²⁻ + C₂H₄O₂ ⇌ [Sn(C₂H₃O₂)(OH)₅]²⁻ + H₂O", "what": "Exchange of hydroxide, oxide or water for C₂H₄O₂, to give Sn(IV) with 1 × acetate, at a net charge of −2", "ligand": {"name": "acetate", "as_a_neutral_molecule": "C₂H₄O₂", "SMILES_without_its_movable_protons,_and_with_its_donors_numbered": "[O-:1]C(C)=[O:2]"}, "about": "An equilibrium in water at 25 °C and infinite dilution, of the sort that decides what wet etches, cleans and polishes dissolve and keep in solution. A complex here has one central atom, and is given in its lowest form found, with whatever number of bound waters that has. Ions and ligands are crossed to fill series, so many of these species would really precipitate, polymerise or react further, or form too slowly to be seen, and none of that is considered.", "series": ["Exchange of hydroxide, oxide or water for C₂H₄O₂, to give M(IV) with 1 × acetate, at a net charge of −2", "Exchange of hydroxide, oxide or water for L, with a charge of 0, to give Sn(IV) with 1 × L, at a net charge of −2", "Exchange of hydroxide, oxide or water for C₂H₄O₂, to give Sn(IV) with n × acetate, at a net charge of −2", "Exchange of hydroxide, oxide or water for C₂H₄O₂, to give Sn(IV) with 1 × acetate, at a net charge of q"], "method": {"solvent": "There are two models of the water, both inside a continuum. The fuller one gives each solute 12 explicit outer waters, beyond any that are bound to its centre. The other has no outer waters. The continuum has no hydrogen bonds, and hydrates small or highly charged ions too weakly, so without outer waters a reaction that neutralises charge is often too favourable by many powers of ten.", "structures": "The learned potential OrbMol-v2, with a cheap continuum and corrections from DFT, searched the number of bound waters, the donors, the protons' places, the shape and the conformation. The lowest forms were then relaxed in B3LYP-D4 by PySCF, in C-PCM water with SMD's radii, with def2-SVP on H to F, def2-TZVP on heavier atoms (less the main groups' f functions), and diffuse functions on N, chalcogens and halogens. They were ranked by their free energy in ωB97M-V, the main method, less 8 kJ/mol for each bound water, which is our estimate of its gain from outer waters. The lowest was given outer waters, as were any close second and any likely form with one or two more bound waters, which may last only among outer ones. The lowest of those was then taken, by that method and the potential's vibrations, or by DFT's own where those were in doubt. It's used in every method. The model with no outer waters uses the form from which that cluster was begun, which needn't be its own lowest. Except under its clusters, a species is described below as it is with no outer waters.", "outer_waters": "The learned potential searched about 250 arrangements of the outer waters on that form, and B3LYP-D4 relaxed the whole of the likeliest cluster in which the solute keeps its protons and ligands. Its vibrations are from one-sided differences of DFT's forces, less the potential's estimate of their anharmonic error. A solute X has the chemical potential of X(H₂O)₁₂, less that of (H₂O)₁₂ at a twelfth of the liquid's concentration. One minimum so stands for the liquid's many arrangements. Bound waters may come off as it relaxes, which leaves more than 12 outer ones, and those further ones are subtracted at water's own chemical potential. The solute's conformation isn't searched again among the waters, so it may keep an inner hydrogen bond that they would really open. A free ligand, or an ion with only water's ligands, usually has the mean of two or three independent searches. Any CCSD(T) value with outer waters is ωB97M-V's, plus what CCSD(T) changes in the reaction without them, in which each proton is for this counted as H₃O⁺ less H₂O. There is none if a species has another form among the waters.", "free_energies": "All methods share the terms for nuclear motion: a rigid rotor with B3LYP-D4's unscaled harmonic vibrations, from differences of its forces, with Grimme's free-rotor entropy for modes under about 100 cm⁻¹. Small imaginary wavenumbers, which waters' nearly free turns often give, count as real. The terms include the spin's multiplicity and the symmetry number, which for a complex and its clusters is that of its donors on the nearest ideal polyhedron, halved if it's chiral and its ligand isn't. A linear complex has the whole molecule's, if that is larger. Other forms, conformers and orbital degeneracy aren't counted. Solutes are at 1 mol/L, and water is the pure liquid.", "energies": "Final energies are single points by PySCF, in the def2-TZVPD basis with density fitting, in SMD's continuum of water at 25 °C, with SMD18's radii for Br and I and at least 2 Å for each metal. Elements past Kr have def2's scalar-relativistic core potentials, and there is no other relativity, no spin–orbit coupling and no counterpoise correction. The second continuum is C-PCM, with 1.2 times the van der Waals radii (1.32 Å for H, and at least 2.4 Å for metals) and no surface tensions. The values in a vacuum are on the same structures. There most ions with two or more negative charges don't bind their last electrons, which only the basis holds in. CCSD(T) is a composite estimate of its basis limit in a vacuum, with ωB97M-V's solvation energy added: Hartree–Fock in quadruple zeta, MP2's correlation extrapolated from triple and quadruple zeta (both by PySCF), and Psi4's DLPNO-CCSD(T) less its local MP2 in triple zeta, with its normal cut-offs, but for a tight one on pairs and looser ones on triples. The bases are jun-cc-pV(n+d)Z for H, B to F and Al to Cl, cc-pwCVnZ for the d block, and aug-cc-pwCVnZ less its highest diffuse shell for the heavier p block, with core potentials from Cu on. The d block's outer cores and the heavier p block's d shells are correlated, and other cores are frozen. On 14 small reactions of ours, the local approximation was 0.014 eV (0.6% of their mean size) from canonical CCSD(T) on average, and at most 0.04 eV (3%), and bound every complex a little too weakly.", "water": "With outer waters, a water molecule's chemical potential is the step from (H₂O)₁₂ to (H₂O)₁₃, by the means of about 16 searches of each. Without them, it's that of one molecule in the continuum, at 55.34 mol/L.", "properties": "Charges, spins and Wiberg's bond orders are of ωB97M-V's orbitals in SMD, in intrinsic atomic orbitals that are built on the free atoms' Hartree–Fock orbitals. The frontier levels are that calculation's too, where the lowest empty one is often a diffuse state, and the dipole is about the centre of mass.", "tests": "Of 464 species that were searched again with twice the starts, 13 came out over 14 kJ/mol lower with outer waters, which is 2.5 powers of ten in a constant, and 13 as much higher. The largest fall was 25 kJ/mol. Of 925 searches of outer waters on ions that had several, 1 ended over 25 kJ/mol above their middle one, or the lower of two. Such a stray is left out, but wouldn't be noticed in a complex with a ligand, which nearly always has only one. In 189 reactions with no outer waters, ωB97M-V/def2-QZVPPD was 2.9 kJ/mol from the main method on average (4.2% of their free energies' mean size). In 189 reactions with no outer waters, ωB97M-V by Psi4 was 0.9 kJ/mol from the main method on average (1.3% of their free energies' mean size).", "runs": "The runs below include those on rival forms, whose warnings needn't apply to the forms that are used."}, "results": [{"model": "with 12 outer waters", "equation": "[Sn(OH)₆]²⁻ + C₂H₄O₂ ⇌ [Sn(C₂H₃O₂)(OH)₅]²⁻ + H₂O", "known_error": "We found too few measured constants of this sort to check it. As a rough guide, this is the check of our binding constants. Against 553 binding constants that were measured, or follow from measured constants, ωB97M-V's values with 12 outer waters were 2.5 powers of ten off on average (50% of their mean size), with a mean error of +1.8.", "scatter": "Independent searches of one solute's outer waters scatter by about 6 kJ/mol, which here is a standard deviation of about 1.3 in the value.", "log₁₀ K of exchange": {"ωB97M-V": 5.2, "PBE0-D3(BJ)": 5.1, "r²SCAN-D4": 4.0, "CCSD(T)": 5.4}, "agreement": "The 4 methods agree in sign, and span 1.4, or 27% of ωB97M-V's value. They share the structures and the model of the water, whose errors aren't in that spread."}, {"model": "with no outer waters", "equation": "[Sn(OH)₆]²⁻ + C₂H₄O₂ ⇌ [Sn(C₂H₃O₂)(OH)₅]²⁻ + H₂O", "known_error": "We found too few measured constants of this sort to check it. As a rough guide, this is the check of our binding constants. Against 553 binding constants that were measured, or follow from measured constants, ωB97M-V's values with no outer waters were 9.3 powers of ten off on average (185% of their mean size), with a mean error of +9.3.", "log₁₀ K of exchange": {"ωB97M-V": 5.5, "PBE0-D3(BJ)": 5.8, "r²SCAN-D4": 5.8, "LC-ωPBE-D3(BJ)": 5.5, "CCSD(T)": 5.7}, "agreement": "The 5 methods agree in sign, and span 0.3, or 5% of ωB97M-V's value. They share the structures and the model of the water, whose errors aren't in that spread.", "in_another_continuum": {"ωB97M-V in C-PCM": 6.9}}], "free_energy's_parts_kJ_per_mol": {"ωB97M-V energy in a vacuum": -92.2, "ωB97M-V SMD solvation": 45.7, "B3LYP-D4 nuclear motion, with spin and symmetry": 15.2, "total with no outer waters": -31.2, "ωB97M-V change to the model with outer waters": 1.5, "total with 12 outer waters": -29.8}, "species": [{"species": "[Sn(OH)₆]²⁻", "spin": "singlet", "coordination_number": 6, "shape": "octahedral", "bonds_to_the_centre": [{"donor": "OH", "B3LYP-D4_lengths_Å": [2.088, 2.088, 2.088, 2.101, 2.101, 2.102], "ωB97M-V_bond_orders": [0.5, 0.5, 0.5, 0.49, 0.49, 0.49]}], "ωB97M-V_charges_e": {"Sn": 1.9, "OH, on average": -0.65}, "most_positive_proton": {"on": "O", "ωB97M-V_charge_e": 0.371, "B3LYP-D4_bond_length_Å": 0.969}, "ωB97M-V_levels_eV": {"highest filled": -9.989, "lowest empty": 0.61}, "ωB97M-V_dipole_D": 6.1, "ωB97M-V_SMD_solvation_energy_kJ_per_mol": -931.0, "CCSD_T1_diagnostic": 0.016, "B3LYP-D4_zero_point_energy_kJ_per_mol": 197.1, "B3LYP-D4_symmetric_stretch_of_the_bonds_to_the_centre_cm⁻¹": 502, "symmetry_number": 24, "searched": {"relaxations by the learned potential": 264, "constitutions ranked by DFT": 5, "forms that DFT began to relax": 5}, "its_clusters_with_outer_waters": [{"hydrogen_bonds_given_to_the_outer_waters": 6, "hydrogen_bonds_taken_from_them": 10, "ωB97M-V_charge_on_them_e": -0.72, "B3LYP-D4_bonds_to_the_centre_Å": {"OH": [2.075, 2.079, 2.095, 2.101, 2.102, 2.108]}, "ωB97M-V_chemical_potential_less_that_with_no_outer_waters_kJ_per_mol": -36.4}, {"hydrogen_bonds_given_to_the_outer_waters": 5, "hydrogen_bonds_taken_from_them": 10, "ωB97M-V_charge_on_them_e": -0.75, "B3LYP-D4_bonds_to_the_centre_Å": {"OH": [2.063, 2.078, 2.1, 2.107, 2.107, 2.112]}, "ωB97M-V_chemical_potential_less_that_with_no_outer_waters_kJ_per_mol": -35.8}, {"hydrogen_bonds_given_to_the_outer_waters": 6, "hydrogen_bonds_taken_from_them": 10, "ωB97M-V_charge_on_them_e": -0.72, "B3LYP-D4_bonds_to_the_centre_Å": {"OH": [2.079, 2.08, 2.092, 2.097, 2.098, 2.111]}, "ωB97M-V_chemical_potential_less_that_with_no_outer_waters_kJ_per_mol": -33.5}]}, {"species": "C₂H₄O₂", "spin": "singlet", "the_ligands'_movable_protons_are_on": {"carboxyl O": 1}, "most_positive_proton": {"on": "O", "ωB97M-V_charge_e": 0.427, "B3LYP-D4_bond_length_Å": 0.976}, "ωB97M-V_most_negative_donor's_charge_e": -0.61, "ωB97M-V_levels_eV": {"highest filled": -10.77, "lowest empty": 0.988}, "ωB97M-V_dipole_D": 2.73, "ωB97M-V_SMD_solvation_energy_kJ_per_mol": -27.4, "CCSD_T1_diagnostic": 0.0145, "B3LYP-D4_zero_point_energy_kJ_per_mol": 159.4, "symmetry_number": 1, "searched": {"relaxations by the learned potential": 132, "constitutions ranked by DFT": 1, "forms that DFT began to relax": 3}, "its_clusters_with_outer_waters": [{"hydrogen_bonds_given_to_the_outer_waters": 1, "hydrogen_bonds_taken_from_them": 2, "ωB97M-V_charge_on_them_e": 0.03, "ωB97M-V_chemical_potential_less_that_with_no_outer_waters_kJ_per_mol": 9.3}, {"hydrogen_bonds_given_to_the_outer_waters": 1, "hydrogen_bonds_taken_from_them": 3, "ωB97M-V_charge_on_them_e": -0.03, "ωB97M-V_chemical_potential_less_that_with_no_outer_waters_kJ_per_mol": 13.1}, {"hydrogen_bonds_given_to_the_outer_waters": 1, "hydrogen_bonds_taken_from_them": 2, "ωB97M-V_charge_on_them_e": 0.03, "ωB97M-V_chemical_potential_less_that_with_no_outer_waters_kJ_per_mol": 9.5}]}, {"species": "[Sn(C₂H₃O₂)(OH)₅]²⁻", "spin": "singlet", "coordination_number": 6, "shape": "octahedral", "opposite_each_other": ["OH and OH", "OH and OH", "OH and carboxyl O of C₂H₃O₂"], "bonds_to_the_centre": [{"donor": "carboxyl O of C₂H₃O₂", "B3LYP-D4_lengths_Å": [2.221], "ωB97M-V_bond_orders": [0.34]}, {"donor": "OH", "B3LYP-D4_lengths_Å": [2.057, 2.076, 2.077, 2.079, 2.086], "ωB97M-V_bond_orders": [0.55, 0.52, 0.52, 0.52, 0.51]}], "ωB97M-V_charges_e": {"Sn": 1.9, "C₂H₃O₂": -0.69, "OH, on average": -0.64}, "most_positive_proton": {"on": "O", "ωB97M-V_charge_e": 0.375, "B3LYP-D4_bond_length_Å": 0.969}, "ωB97M-V_levels_eV": {"highest filled": -9.887, "lowest empty": 0.633}, "ωB97M-V_dipole_D": 7.51, "ωB97M-V_SMD_solvation_energy_kJ_per_mol": -881.9, "CCSD_T1_diagnostic": 0.0161, "B3LYP-D4_zero_point_energy_kJ_per_mol": 299.3, "symmetry_number": 4, "searched": {"relaxations by the learned potential": 176, "constitutions ranked by DFT": 6, "forms that DFT began to relax": 7}, "B3LYP-D4_harmonic_wavenumbers_cm⁻¹": "17 37 58 110 123 128 151 164 172 180 185 200 204 205 212 232 236 245 413 458 485 499 502 522 570 622 662 774 785 789 806 935 1020 1029 1044 1336 1406 1417 1426 1588 3043 3125 3159 3564 3795 3798 3800 3802", "B3LYP-D4_atoms_Å": "Sn 0.000 0.000 0.000; O 1.922 -0.621 -0.925; C 2.495 -1.774 -0.951; C 3.828 -1.810 -1.670; O 2.021 -2.810 -0.440; H 4.279 -2.810 -1.627; H 4.511 -1.074 -1.218; H 3.681 -1.517 -2.721; O 0.498 1.924 -0.608; O -0.493 -1.949 0.435; O -0.872 -0.233 -1.871; O 1.198 0.216 1.694; O -1.737 0.582 0.976; H 1.033 2.339 0.085; H -1.844 1.541 0.899; H -0.775 0.590 -2.372; H 0.305 -2.466 0.205; H 0.624 0.398 2.454", "its_clusters_with_outer_waters": [{"hydrogen_bonds_given_to_the_outer_waters": 4, "hydrogen_bonds_taken_from_them": 10, "ωB97M-V_charge_on_them_e": -0.74, "B3LYP-D4_bonds_to_the_centre_Å": {"carboxyl O of C₂H₃O₂": [2.189], "OH": [2.064, 2.065, 2.071, 2.09, 2.097]}, "ωB97M-V_chemical_potential_less_that_with_no_outer_waters_kJ_per_mol": -32.1}], "the_first_cluster's_B3LYP-D4_atoms_Å": "Sn 0.000 0.000 0.000; O 1.936 -0.724 -0.722; C 2.338 -1.932 -0.898; C 3.757 -2.079 -1.392; O 1.633 -2.940 -0.666; H 3.968 -3.109 -1.704; H 4.439 -1.804 -0.571; H 3.943 -1.382 -2.222; O 0.619 1.879 -0.675; O -0.585 -1.896 0.567; O -0.785 -0.344 -1.879; O 1.109 0.297 1.754; O -1.727 0.742 0.868; H 1.410 2.170 -0.181; H -1.813 1.696 0.672; H -0.404 0.278 -2.525; H 0.091 -2.492 0.175; H 0.497 0.503 2.482; O -0.426 -2.380 3.218; H -0.532 -2.233 2.238; H 0.541 -2.287 3.331; O -1.452 3.493 -0.094; H -1.190 4.090 0.623; H -0.622 2.997 -0.332; O -4.078 -0.518 0.485; H -3.818 -1.461 0.598; H -3.232 -0.025 0.662; O 2.365 -1.813 2.821; H 2.929 -1.464 3.527; H 1.954 -1.008 2.397; O -3.514 -3.409 -2.223; H -3.460 -2.422 -2.313; H -2.732 -3.745 -2.686; O -3.388 -0.680 -2.203; H -3.746 -0.557 -1.290; H -2.402 -0.519 -2.098; O -4.555 0.916 -4.089; H -4.141 0.333 -3.403; H -5.142 0.328 -4.587; O 0.707 1.822 -3.342; H 1.529 1.385 -3.609; H 0.778 1.914 -2.351; O -3.001 -3.106 0.543; H -2.103 -2.680 0.535; H -3.174 -3.323 -0.399; O -1.397 0.270 3.560; H -1.611 0.470 2.616; H -1.101 -0.667 3.541; O 2.800 2.307 1.246; H 2.233 1.535 1.526; H 3.620 1.908 0.921; O 2.390 -5.515 -1.196; H 2.142 -4.573 -1.029; H 2.188 -5.657 -2.133"}], "run_times": ["a search by a learned potential (OrbMol-v2, with a cheap continuum), with single points by B3LYP-D4 in C-PCM water in PySCF, 3 runs (3 to 13 atoms): 18 to 76 s each on 8 vCPUs (AMD EPYC).", "relaxation of the likeliest forms by B3LYP-D4 in C-PCM water, in PySCF, 2 runs (13 to 21 atoms): 133 to 318 s each on 8 vCPUs (AMD EPYC).", "a search by a learned potential (OrbMol-v2, with a cheap continuum), with single points and forces by B3LYP-D4 in C-PCM water in PySCF, 2 runs (13 to 21 atoms): 128 to 275 s each on 8 vCPUs (AMD EPYC, Intel Xeon).", "relaxation of the likeliest forms by B3LYP-D4 in C-PCM water, in PySCF, 2 runs (3 to 8 atoms): 17 to 38 s each on 4 vCPUs (AMD EPYC).", "vibrations by B3LYP-D4 in C-PCM water, in PySCF, 2 runs (3 to 8 atoms): 5 to 56 s each on 4 vCPUs (AMD EPYC).", "def2-TZVPD single points in PySCF, in four functionals in SMD water, and in ωB97M-V also in C-PCM and a vacuum, 8 runs (3 to 18 atoms): 11 to 634 s each on 4 vCPUs (AMD EPYC, Intel Xeon).", "vibrations by B3LYP-D4 in C-PCM water, in PySCF, 2 runs (13 to 18 atoms): 118 to 267 s each on 16 vCPUs (AMD EPYC).", "a search of outer waters by a learned potential (OrbMol-v2, with a cheap continuum), 7 runs (44 to 54 atoms): 580 to 1,408 s each on 32 vCPUs (AMD EPYC, Intel Xeon).", "relaxation with outer waters by B3LYP-D4 in C-PCM water, in PySCF, 7 runs (44 to 54 atoms): 288 to 731 s each on 16 vCPUs (AMD EPYC, Intel Xeon).", "vibrations with outer waters by B3LYP-D4 in C-PCM water, in PySCF, 11 runs (44 to 54 atoms): 1,165 to 2,515 s each on 32 vCPUs (AMD EPYC, Intel Xeon).", "def2-TZVPD single points in PySCF, in three functionals in SMD water, 3 runs (49 atoms): 842 to 867 s each on 16 vCPUs (AMD EPYC).", "def2-TZVPD single points in PySCF, in three functionals in SMD water, 3 runs (44 atoms): 1,020 to 1,484 s each on 8 vCPUs (AMD EPYC, Intel Xeon).", "def2-TZVPD single points in PySCF, in three functionals in SMD water (54 atoms): 652 s on 32 vCPUs (Intel Xeon)."]}